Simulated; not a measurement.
{"formula": "Y3NbO7", "space_group": "P-1", "property": "surface energy and band edges", "of": {"face": "(1 0 2)", "termination": "O, with O at 0.20 Å and O at 0.32 Å beneath it as cut"}, "method": {"name": "r²SCAN on a slab, with HSE06 for the band edges that are marked so", "program": "dft", "known_error": "In our tests on ten faces, ionisation energies were on average 0.4 eV off in HSE06 and 0.8 in r²SCAN, and up to 1.1 and 1.7 too low (MgO), and seven faces' affinities 0.3 and 0.4 eV off on average, and up to 0.9 and 1.2; the surface energy is untested."}, "notes": ["The band edges are the crystal's own, and leave out the face's states in the gap.", "The cut breaks 12.7 Y–O (2.26 to 2.72 Å) and 2.1 Nb–O (1.98 Å) bonds per nm², for the two new faces together.", "The slab is bare and stoichiometric. A learned potential (PET-OMat) chose its cut and starting positions, from which r²SCAN relaxed it, with its middle held. A reconstruction may have been missed.", "The remaining notes are on the crystal's structure and ground state.", "In a wide-gap oxide of Ti, V, Nb, Ta, Mo or W, the gap in r²SCAN is typically 0 to 15% below the measured edge of absorption, by our tests."], "structure": {"cell": {"a": 6.328, "b": 6.446, "c": 7.542, "alpha": 73.21, "beta": 89.73, "gamma": 82.41}, "sites": [["Y", "2i", 0.2639, 0.4577, 0.3912], ["Y", "2i", 0.2634, 0.4631, 0.8838], ["Y", "2i", 0.4546, 0.993, 0.2499], ["Nb", "1a", 0, 0, 0], ["Nb", "1b", 0, 0, 0.5], ["O", "2i", 0.0745, 0.6672, 0.6053], ["O", "2i", 0.0785, 0.6774, 0.0528], ["O", "2i", 0.0877, 0.9574, 0.2617], ["O", "2i", 0.2904, 0.0683, 0.5174], ["O", "2i", 0.2914, 0.0711, 0.9494], ["O", "2i", 0.4427, 0.3476, 0.1649], ["O", "2i", 0.4602, 0.3608, 0.6594]], "relaxed_in": "r²SCAN", "starting_structure": "a guess, made by putting other elements into another crystal's structure, and relaxing or resizing it with learned potentials", "slab": {"atoms": 132, "thickness_A": 18.5, "surface_cell": {"a": 6.45, "b": 14.7, "gamma": 88.0}}}, "values": {"surface_energy_J_per_m2": 0.89, "ionisation_energy_eV": 6.74, "electron_affinity_eV": 3.33, "ionisation_energy_hse06_eV": 7.5, "electron_affinity_hse06_eV": 3.03, "gap_at_face_eV": 2.92, "filled_surface_states_above_valence_top_eV": 0.33, "empty_surface_states_below_conduction_bottom_eV": 0.17, "tensile_surface_stress_averaged_over_directions_N_per_m": 2.5, "outer_atoms_move_out_from_slab_middle_A": {"O": 0.0}}, "ground_state": {"method": "r²SCAN", "program": "dft", "energy_above_hull_meV_per_atom": 7, "magnetic_order": "none"}, "run_times": {"this_property": ["The learned potential PET-OMat, first guess at the structure, which DFT may not use (22 atoms): 15 s on 4 vCPUs (AMD EPYC).", "The learned potential PET-OMat, screening and relaxations of candidate slabs, 4 runs: from 2.0 min (at most 128 atoms, 1 face) to 7.8 min (at most 128 atoms, 15 faces) on 16 vCPUs, summing to 18 min.", "r²SCAN relaxation in a fixed cell, 6 runs (cell with vacuum): from 51 s (88 atoms, 6 k-points, 7 steps) to 2.0 min (132 atoms, 6 k-points, 9 steps) on 16 vCPUs (AMD EPYC), summing to 8.5 min.", "r²SCAN single point, 12 runs: from 10 s (22 atoms, 48 k-points) to 87 s (132 atoms, 8 k-points, cell with vacuum) on 16 vCPUs (AMD EPYC), summing to 6.9 min.", "r²SCAN single point with band energies, 3 runs (132 atoms, cell with vacuum): from 2.1 min (6 k-points, bands at 14 k-points) to 2.7 min (8 k-points, bands at 17 k-points) on 16 vCPUs (AMD EPYC), summing to 7.3 min.", "r²SCAN single point with band energies, 2 runs (22 atoms, bands at 1 k-point): 14 s (18 k-points) and 20 s (32 k-points) on 4 vCPUs (AMD EPYC).", "HSE06 single point with band energies (22 atoms, 18 k-points, bands at 3 k-points): 25 s on 16 vCPUs (AMD EPYC).", "HSE06 single point, 3 runs (88 atoms, cell with vacuum): from 12 min (2 k-points) to 2.3 h (4 k-points) on 32 vCPUs (AMD EPYC), summing to 2.7 h.", "Together these used 96 vCPU-hours.", "These runs were for 3 cuts of its faces together."]}}